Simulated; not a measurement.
{"series": "Al(CH3)2F*, on the clean faces of conductors", "what_changes": "the face", "about": "These values are gathered from the members' own records, and the series may have further members that aren't given here. A pair of members is compared in the methods that have both. The methods disagree on it if two put it in opposite orders, each by more than any stated margin, and it's otherwise too close to tell if one is within that margin. Signs are counted likewise. A percentage is null where the mean size is within the margin. Agreement between methods doesn't show that they're right.", "quantities": [{"quantity": "the energy of Al(CH3)2F(g) → Al(CH3)2F*, in eV", "methods_and_checks": ["Plane-wave PAW DFT. rev-vdW-DF2 made the structures and vibrations, from starts that learned potentials proposed, and r²SCAN+rVV10, optB88-vdW and RPBE are single points on those structures. optB88-vdW is close kin to rev-vdW-DF2, so their agreement shows little, and RPBE has no dispersion, so it binds large fragments too weakly. A star marks what is adsorbed. Each fragment is alone in its cell on a clean face, where a film that grows is crowded and rough. Energies are electronic, with no zero-point energy unless they say so. Against 9 binding energies of H, O and small molecules on Ru, Rh and Ir, derived from measurements, the mean absolute error was 0.33 eV (29% of the mean size) in rev-vdW-DF2, 0.49 (43%) in r²SCAN+rVV10, 0.33 (29%) in optB88-vdW and 0.29 (25%) in RPBE. In rev-vdW-DF2, all of them were too strong. RPBE's error is mostly that of NH₃ and two alkanes, which it binds too weakly or not at all. In rev-vdW-DF2, 7 differences between them of over 0.2 eV (0.61 on average) were 25% off, and 100% had the right sign. So rev-vdW-DF2 missed our pass mark (0.2 eV and 25%, with differences under 50% off and 85% right in sign). Trends between faces are barely tested. No measured case had a halogen, a precursor or a large ligand, or was on Mo or a compound. In all 26 whole reactions that were checked against tabulated enthalpies (of metal halides, carbonyls and RuO₄), all four methods put the way from the gaseous precursor to the film too far uphill, by a mean 1.6 to 1.9 eV a molecule (47% to 57% of the mean size). Their spread doesn't show this error, and how it's shared among the steps is unknown."], "members": [{"member": "Al₃Ta(110)", "rev-vdW-DF2": -1.55, "r²SCAN+rVV10": -1.83, "optB88-vdW": -1.54, "RPBE": -0.77}, {"member": "Al₃Ti(110)", "note": "In DFT 2 of its 5 starts didn't stay whole, and the lowest of those became Al(CH3)F* + CH3*, so this minimum may be a high and short-lived one, whose energy is no guide to how strongly the face binds it.", "rev-vdW-DF2": -1.33, "r²SCAN+rVV10": -1.55, "optB88-vdW": -1.32, "RPBE": -0.57}, {"member": "CoAl(110)", "note": "In DFT 5 of its 6 starts didn't stay whole, and the lowest of those became Al(CH3)F* + CH3*, so this minimum may be a high and short-lived one, whose energy is no guide to how strongly the face binds it.", "rev-vdW-DF2": -1.25, "r²SCAN+rVV10": -1.38, "optB88-vdW": -1.33, "RPBE": -0.47}, {"member": "D0₂₃-ZrAl₃(110)", "note": "In DFT 1 of its 5 starts didn't stay whole, and the lowest of those became Al(CH3)F* + CH3*, so this minimum may be a high and short-lived one, whose energy is no guide to how strongly the face binds it.", "rev-vdW-DF2": -1.53, "r²SCAN+rVV10": -1.79, "optB88-vdW": -1.51, "RPBE": -0.78}, {"member": "IrAl(110)", "rev-vdW-DF2": -2.05, "r²SCAN+rVV10": -2.4, "optB88-vdW": -2.01, "RPBE": -1.09}, {"member": "Mo(110)", "note": "It has a pose 0.16 eV lower in rev-vdW-DF2 that counts as broken, though its Al–C distance is only 2.73 Å, so its energy depends on where a bond is taken to end. In DFT 4 of its 6 starts didn't stay whole, and the lowest of those became AlF* + 2 CH3*, so this minimum may be a high and short-lived one, whose energy is no guide to how strongly the face binds it.", "rev-vdW-DF2": -1.75, "r²SCAN+rVV10": -2.06, "optB88-vdW": -1.75, "RPBE": -0.82}, {"member": "Mo(111)", "rev-vdW-DF2": -3.02, "r²SCAN+rVV10": -3.58, "optB88-vdW": -2.91, "RPBE": -1.97}, {"member": "Mo(321)", "rev-vdW-DF2": -2.39, "r²SCAN+rVV10": -2.83, "optB88-vdW": -2.31, "RPBE": -1.3}, {"member": "NiAl(100)", "note": "In DFT 2 of its 5 starts didn't stay whole, and the lowest of those became Al(CH3)F* + CH3*, so this minimum may be a high and short-lived one, whose energy is no guide to how strongly the face binds it.", "rev-vdW-DF2": -1.97, "r²SCAN+rVV10": -2.27, "optB88-vdW": -2.0, "RPBE": -1.17}, {"member": "NiAl(110)", "rev-vdW-DF2": -1.28, "r²SCAN+rVV10": -1.47, "optB88-vdW": -1.35, "RPBE": -0.48}, {"member": "Ni₂Al₃(10-11)", "rev-vdW-DF2": -1.71, "r²SCAN+rVV10": -1.87, "optB88-vdW": -1.82, "RPBE": -1.11}, {"member": "Pt(111)", "rev-vdW-DF2": -2.37, "r²SCAN+rVV10": -2.92, "optB88-vdW": -2.3, "RPBE": -1.09}, {"member": "Rh(111)", "note": "In DFT 2 of its 5 starts didn't stay whole, and the lowest of those became Al(CH3)F* + CH3*, so this minimum may be a high and short-lived one, whose energy is no guide to how strongly the face binds it.", "rev-vdW-DF2": -1.95, "r²SCAN+rVV10": -2.42, "optB88-vdW": -1.88, "RPBE": -0.71}, {"member": "Rh(211)", "note": "In DFT 1 of its 4 starts didn't stay whole, and the lowest of those became AlF* + 2 CH3*, so this minimum may be a high and short-lived one, whose energy is no guide to how strongly the face binds it.", "rev-vdW-DF2": -2.34, "r²SCAN+rVV10": -2.77, "optB88-vdW": -2.28, "RPBE": -1.3}, {"member": "RhAl(110)", "rev-vdW-DF2": -1.71, "r²SCAN+rVV10": -2.01, "optB88-vdW": -1.68, "RPBE": -0.74}, {"member": "RuAl(100)", "rev-vdW-DF2": -1.9, "r²SCAN+rVV10": -2.18, "optB88-vdW": -1.93, "RPBE": -1.1}, {"member": "RuAl(110)", "note": "In DFT 1 of its 5 starts didn't stay whole, and the lowest of those became Al(CH3)F* + CH3*, so this minimum may be a high and short-lived one, whose energy is no guide to how strongly the face binds it.", "rev-vdW-DF2": -1.8, "r²SCAN+rVV10": -2.08, "optB88-vdW": -1.78, "RPBE": -0.8}, {"member": "W(110)", "note": "It is 0.14 eV higher in rev-vdW-DF2 in the lowest pose found with no bond past the usual limit. In DFT 2 of its 6 starts didn't stay whole, and the lowest of those became Al(CH3)F* + CH3*, so this minimum may be a high and short-lived one, whose energy is no guide to how strongly the face binds it.", "rev-vdW-DF2": -1.97, "r²SCAN+rVV10": -2.39, "optB88-vdW": -1.77, "RPBE": -0.8}, {"member": "γ-TiAl(110)", "rev-vdW-DF2": -1.4, "r²SCAN+rVV10": -1.66, "optB88-vdW": -1.39, "RPBE": -0.68}], "agreement": {"margin": 0.05, "all methods but RPBE": {"on_each_member's_sign": {"agree": 19, "disagree": 0}, "on_each_pair's_order": {"agree": 146, "disagree": 5, "too_close_to_tell": 20}}, "all methods": {"on_each_member's_sign": {"agree": 19, "disagree": 0}, "on_each_pair's_order": {"agree": 124, "disagree": 18, "too_close_to_tell": 29}}, "r²SCAN+rVV10 against rev-vdW-DF2": {"on_each_member's_sign": {"agree": 19, "disagree": 0}, "on_each_pair's_order": {"agree": 154, "disagree": 0, "too_close_to_tell": 17}, "mean_difference": -0.326, "mean_absolute_difference_as_percent_of_the_mean_size": 17.6, "mean_absolute_difference_in_changes_between_members_as_percent_of_their_mean_size": 27.8}, "optB88-vdW against rev-vdW-DF2": {"on_each_member's_sign": {"agree": 19, "disagree": 0}, "on_each_pair's_order": {"agree": 149, "disagree": 1, "too_close_to_tell": 21}, "mean_difference": 0.0216, "mean_absolute_difference_as_percent_of_the_mean_size": 3.0, "mean_absolute_difference_in_changes_between_members_as_percent_of_their_mean_size": 15.8}, "RPBE against rev-vdW-DF2": {"on_each_member's_sign": {"agree": 19, "disagree": 0}, "on_each_pair's_order": {"agree": 129, "disagree": 10, "too_close_to_tell": 32}, "mean_difference": 0.922, "mean_absolute_difference_as_percent_of_the_mean_size": 49.7, "mean_absolute_difference_in_changes_between_members_as_percent_of_their_mean_size": 43.0}}}]}